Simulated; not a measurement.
{"formula": "Mg2Al2Se4S", "space_group": "P-3m1", "property": "relaxed structure and formation energy", "method": {"name": "r²SCAN+rVV10", "program": "dft", "known_error": "On layered crystals in our tests, it missed measured formation enthalpies by 0.08 eV per atom and volumes by 1.9% on average. Its competing phases and elements may have used any of our builds. Put on one zero, their energies agreed within 0.13 meV per atom in nine of ten, but about one magnetic run in fifty ended in another state."}, "notes": ["The hull is built from a list of measured and predicted phases of these elements, in the same method. Most of those were relaxed by a learned potential and then loosely by DFT, which in a few left the potential's cell as it was.", "A label such as Se1 counts that element's sites, in the structure's order.", "The formation energy is relative to hcp Mg, fcc Al, trigonal Se and orthorhombic S₈.", "Our list of phases has no other structure of this formula, so none was compared.", "The gap in r²SCAN+rVV10 is typically 20 to 30% too narrow, by our tests."], "structure": {"cell": {"a": 3.83, "c": 15.908}, "sites": [["Mg", "2d", "1/3", "2/3", 0.0931], ["Al", "2d", "1/3", "2/3", 0.673], ["Se", "2d", "1/3", "2/3", 0.3944], ["Se", "2d", "1/3", "2/3", 0.8165], ["S", "1a", 0, 0, 0]], "relaxed_in": "r²SCAN+rVV10", "before_relaxation": {"source": "a calculated one, made by putting other elements into a structure from the Materials Project or the Crystallography Open Database and relaxing it with the learned potential PET-OMat", "space_group": "P-3m1", "cell": {"a": 3.877, "c": 16.794}, "sites": [["Mg", "2d", "1/3", "2/3", 0.0885], ["Al", "2d", "1/3", "2/3", 0.6883], ["Se", "2d", "1/3", "2/3", 0.3767], ["Se", "2d", "1/3", "2/3", 0.8257], ["S", "1a", 0, 0, 0]]}}, "values": {"formation_energy_eV_per_atom": -1.244, "energy_above_hull_meV_per_atom": 29, "cohesive_energy_eV_per_atom": 4.02, "band_gap_eV": 2.06, "gap_is_direct": true, "least_direct_gap_eV": 2.06, "density_g_per_cm3": 3.7, "volume_Å3_per_atom": 22.46, "magnetic_order": "none", "dimensions_of_bonding": 2, "is_polar": false, "nearest_neighbours_Å": {"Al–Se": 2.28, "Mg–Se": 2.64, "Mg–S": 2.66}, "neighbours": {"Mg": "3 Se at 2.64 Å and 3 S at 2.66 Å [MgSe₃S₃ octahedron]", "Al": "4 Se (1 at 2.28 and 3 at 2.46 Å) [AlSe₄ tetrahedron, angles 102 to 116°]", "Se1": "3 Al at 2.46 Å", "Se2": "1 Al at 2.28 Å and 3 Mg at 2.64 Å", "S": "6 Mg at 2.66 Å"}, "shortest_distances_of_other_pairs_Å": {"Mg–Mg": 3.7, "Al–Al": 3.83}, "lowest_mixture_of_other_formulas": [{"formula": "MgAl2Se4", "space_group": "I-4", "share_of_atoms": 0.583, "formation_energy_eV_per_atom": -1.151, "structure_is_by_analogy": true}, {"formula": "MgSe", "space_group": "Fm-3m", "share_of_atoms": 0.222, "formation_energy_eV_per_atom": -1.473, "structure_is_from": "the Materials Project"}, {"formula": "MgAl2S4", "space_group": "Pnma", "share_of_atoms": 0.194, "formation_energy_eV_per_atom": -1.413, "structure_is_from": "the Materials Project"}], "energy_above_that_mixture_meV_per_atom": 29}, "notes_on_the_results": {"notes": ["DFT reaches this structure both by itself and after a learned potential has taken the relaxation's first steps. No distortion of lower symmetry was looked for, except any that an order of spins or orbitals brings, so the crystal may be unstable against one.", "Through its 3 Se and 3 S, Mg shares edges with 9 Mg, and corners with 3 Mg (Mg–S–Mg 180°) and 3 Al. Through its 4 Se, Al shares corners with 3 Mg and 6 Al (Al–Se–Al 102°).", "The strongest bonds, judged by their lengths, form layers, and the shortest contact between those is Se–Se at 4.02 Å.", "No moments survive from a start with parallel spins.", "The band gap is direct, at Γ."]}, "run_times": {"relaxation_and_ground_state": ["The learned potential PET-MAD, first guess at the structure, which DFT may not use (9 atoms): 13 s on 4 vCPUs (AMD EPYC).", "r²SCAN+rVV10 single point, 2 runs (9 atoms, 72 k-points, spin-polarised): 12 s each on 4 vCPUs (AMD EPYC).", "r²SCAN+rVV10 relaxation, 2 runs (9 atoms, 7 steps): 14 s (36 k-points) and 17 s (72 k-points) on 4 vCPUs (AMD EPYC).", "r²SCAN+rVV10 relaxation (9 atoms, 225 k-points, 2 steps): 5 s on 16 vCPUs (AMD EPYC).", "r²SCAN+rVV10 single point with band energies, 2 runs (9 atoms, 72 k-points): 8 s (bands at 3 k-points) and 11 s (bands at 38 k-points) on 4 vCPUs (AMD EPYC).", "Together these used 7.1 vCPU-minutes."]}}